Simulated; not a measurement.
{"material": "amorphous SiO₂/largely crystalline HfO₂ with an oxide layer of 75% Ga and 25% Nb", "family": "dipole layers between amorphous silica and largely crystalline hafnia", "design": {"dopant": "Nb", "codopant": "Ga", "share": 75}, "added_cations_1e14_per_cm2": {"Ga": 5.44, "Nb": 1.81}, "method": "Learned potentials made this structure. NEP89 quenched the two films, and PET-MAD relaxed them, and then, with every mass set to 25 u, melted the middle of the stack at 5000 K, held it at 3200 K for 4.5 ps, cooled it to 1400 K in 9 ps and then to 100 K, and relaxed it. r²SCAN at 500 eV (PAW, Γ point, dipole correction) then relaxed it for up to 12 steps, towards 0.12 eV/Å. Atoms tagged 0 stayed where the potentials put them, and those tagged 2 moved as one body. The undoped stacks' and crystalline oxides' values were calculated beforehand in the DFT code, with the same PAW files. A threshold shift is the vacuum step of a blank, which is the same stack with a layer of HfO₂, less this stack's.", "check_against_measurements": "This method missed its check: for six elements, differences between mean shifts were 0.32 V off, where 0.25 was allowed and predicting no change gives 0.44. That supports a large change's direction, and not its size. The other quantities are unchecked. No measured shift was compared for Ga. No measured shift was compared for Nb.", "limits": "There is no silicon channel, gate metal or fixed charge, and the layer was put at the interface by hand. The potentials have no explicit long-range electrostatics. PET-MAD's energies favour large dipoles more than r²SCAN's do, so it probably exaggerates differences between layers. The slab's free faces can set its gap. The melt's height is fixed by an assumed volume for each oxide, which the added thickness mostly repeats.", "note": "This is one small glass. Its step scatters from glass to glass by 0.6 to 1.2 V, depending on the layer, so only the mean of many is a prediction. A state's shares are as the DFT code divides it among the atoms, and another division would give other shares.", "zero_of_the_shifts": "The blank only adds HfO₂ to HfO₂, which should shift nothing, yet its vacuum step lies 0.26 ± 0.05 V from that of the stack with no layer, for an unknown cause. So the zero of these shifts is unsure by about that much, and those from the blank were mostly more negative than the measured ones.", "threshold_shift_of_all_cells_V": {"mean": 0.107, "standard_error": 0.062, "cells": 126, "mean_from_the_stack_with_no_layer": 0.369}, "r2SCAN": {"vacuum_step_hafnia_less_silica_eV": -2.09, "slab_gap_eV": 3.355, "highest_filled_state_shares": {"O": 0.96, "Si": 0.01, "Hf": 0.03, "Ga": 0.01, "Nb": 0.0}, "lowest_empty_state_shares": {"O": 0.32, "Si": 0.0, "Hf": 0.08, "Ga": 0.03, "Nb": 0.56}, "threshold_shift_V": 0.823, "largest_force_left_eV_per_angstrom": 0.097, "dopants": {"Ga": {"effective_coordination_number": 3.99, "oxygen_bond_angstrom": 1.866, "share_of_its_oxygens_on_Si": 0.16, "share_of_its_oxygens_on_Hf": 0.68}, "Nb": {"effective_coordination_number": 4.96, "oxygen_bond_angstrom": 1.951, "share_of_its_oxygens_on_Si": 0.0, "share_of_its_oxygens_on_Hf": 0.91}}, "Si_O_Si_bridges": 45, "oxygens_on_one_Si": 6, "O_O_bonds": 0}, "structure_from_the_learned_potentials": {"cell_angstrom": [10.5, 10.5, 29.0], "elements": "O O Si O O O O O O Si Si O Si Si Si O O O Si O O O Si O O O Si Si O O Si O O O Si O Si O O Si O O O O O Si O Si O Si Si O O Si Si Si O O O O O Si O O O O Si Si O O O O Hf O O Hf Hf O O Hf O O O Hf O O O O O O O O O Hf O O O Hf Hf O O Hf O Hf O O Hf O Hf O Hf O O O Hf O Hf Hf O O O O O Hf Hf O Hf Hf Hf Hf O O O O O O Hf O O O O Hf O O O Ga O Ga Ga O O O O O O O Ga Ga Nb Nb O O O O Ga O", "tags": "0111101110000010111110111110000101101110001000100110001101101110110101012112212111112221121122221122211112222121211112222211211211111122112222221111111111111111111111", "positions_angstrom": [[4.499, 5.243, 8.119], [1.89, 2.489, 9.855], [6.925, 3.154, 13.534], [6.817, 1.796, 14.501], [5.498, 7.648, 12.08], [5.368, 9.921, 7.949], [7.838, 6.747, 12.467], [9.89, 0.345, 9.842], [2.493, 8.527, 17.299], [0.792, 3.009, 8.77], [7.914, 2.068, 6.495], [8.447, 5.785, 8.629], [2.76, 0.124, 5.755], [0.438, 2.083, 5.985], [8.786, 7.054, 9.526], [2.792, 8.955, 5.342], [3.594, 5.88, 12.612], [9.408, 8.868, 11.611], [3.981, 7.256, 11.751], [9.688, 6.482, 10.755], [9.57, 8.359, 8.956], [0.823, 3.657, 5.6], [6.685, 6.855, 11.321], [6.007, 1.093, 9.966], [6.897, 9.649, 14.914], [8.201, 1.534, 11.317], [1.862, 1.996, 11.428], [3.788, 9.513, 8.143], [1.086, 4.467, 8.051], [6.609, 2.054, 5.49], [2.963, 7.455, 6.172], [3.873, 6.907, 10.162], [4.731, 3.863, 5.865], [6.178, 2.781, 12.125], [4.588, 5.506, 9.714], [4.02, 1.155, 5.336], [2.836, 4.574, 11.784], [1.193, 9.064, 10.317], [7.362, 7.645, 10.074], [8.201, 5.135, 7.172], [9.337, 1.757, 5.742], [6.716, 5.608, 6.603], [0.286, 1.897, 11.829], [8.079, 3.522, 7.199], [2.84, 0.066, 7.374], [6.01, 0.874, 8.365], [6.016, 5.543, 10.54], [5.057, 2.26, 6.023], [9.622, 5.495, 6.401], [9.642, 1.721, 10.673], [6.6, 1.362, 11.448], [3.342, 8.028, 7.65], [1.396, 0.926, 5.295], [5.08, 5.308, 6.59], [2.566, 9.589, 10.944], [9.357, 7.295, 12.143], [7.493, 1.018, 7.686], [2.505, 0.535, 11.641], [2.738, 3.035, 12.327], [1.676, 6.366, 6.189], [3.645, 4.394, 10.401], [6.087, 0.341, 14.181], [9.871, 2.938, 9.599], [4.261, 6.503, 5.792], [3.618, 9.665, 9.736], [2.297, 7.892, 14.832], [0.707, 5.04, 6.539], [10.111, 9.3, 10.192], [0.707, 1.94, 7.567], [1.376, 5.185, 12.002], [5.08, 1.998, 7.636], [6.166, 0.217, 12.529], [9.019, 4.774, 22.166], [5.413, 10.095, 19.965], [10.114, 8.109, 16.236], [3.768, 2.187, 23.272], [7.268, 2.188, 23.274], [7.23, 0.349, 17.477], [5.517, 6.136, 23.647], [0.496, 7.154, 19.776], [2.522, 7.554, 19.754], [3.382, 6.099, 17.644], [4.807, 8.888, 17.063], [3.722, 9.07, 18.899], [0.264, 8.91, 21.89], [9.02, 3.331, 23.696], [3.767, 8.909, 21.887], [5.046, 7.507, 19.417], [0.106, 5.931, 18.258], [3.772, 6.188, 21.688], [8.524, 5.472, 15.815], [2.584, 2.405, 15.832], [7.262, 8.908, 21.889], [9.012, 10.022, 22.173], [7.266, 6.189, 21.688], [9.013, 0.888, 23.646], [0.018, 0.881, 17.778], [9.073, 6.83, 17.215], [5.515, 10.026, 22.176], [7.272, 3.659, 21.88], [2.017, 3.329, 23.69], [2.967, 4.152, 16.744], [9.592, 2.336, 15.751], [0.396, 3.865, 19.254], [9.017, 4.418, 20.018], [0.268, 6.19, 21.687], [5.52, 4.776, 22.165], [5.516, 0.891, 23.653], [0.264, 7.433, 23.276], [8.479, 2.14, 18.93], [3.766, 7.434, 23.276], [1.451, 2.152, 19.698], [9.012, 8.577, 23.701], [5.819, 2.252, 19.555], [1.474, 6.082, 13.822], [1.775, 5.092, 20.096], [6.996, 6.951, 19.578], [0.266, 2.186, 23.27], [2.015, 6.134, 23.643], [3.77, 3.658, 21.878], [2.016, 0.887, 23.643], [0.264, 0.939, 21.687], [8.474, 3.574, 13.419], [7.123, 0.65, 19.516], [7.262, 7.433, 23.277], [1.583, 0.175, 15.717], [7.21, 3.751, 19.081], [2.015, 10.021, 22.171], [6.393, 5.009, 16.02], [3.752, 5.81, 19.573], [0.605, 4.652, 14.771], [3.484, 3.702, 18.854], [2.28, 10.294, 20.036], [7.317, 3.376, 17.083], [3.774, 0.939, 21.689], [2.015, 8.576, 23.699], [3.582, 1.844, 19.564], [8.944, 7.339, 19.712], [7.263, 0.939, 21.69], [0.268, 3.659, 21.876], [5.513, 8.58, 23.705], [2.019, 4.773, 22.165], [9.016, 6.136, 23.645], [5.518, 3.333, 23.691], [5.686, 5.051, 20.06], [8.263, 1.809, 16.926], [7.275, 5.619, 18.148], [1.171, 8.935, 16.011], [3.384, 0.734, 16.022], [2.97, 5.579, 15.295], [3.002, 8.486, 12.07], [10.344, 7.112, 13.372], [6.146, 4.376, 14.212], [4.573, 0.349, 14.76], [8.994, 10.327, 20.098], [4.876, 3.978, 16.674], [6.574, 9.236, 16.639], [9.425, 4.069, 14.862], [0.329, 0.264, 19.455], [3.655, 7.297, 16.143], [5.417, 6.771, 15.739], [0.948, 3.539, 17.42], [0.396, 8.993, 18.948], [7.49, 8.068, 17.724], [0.809, 1.887, 16.335], [3.636, 0.696, 17.942]]}, "structure_after_r2SCAN": {"cell_angstrom": [10.5, 10.5, 29.0], "elements": "O O Si O O O O O O Si Si O Si Si Si O O O Si O O O Si O O O Si Si O O Si O O O Si O Si O O Si O O O O O Si O Si O Si Si O O Si Si Si O O O O O Si O O O O Si Si O O O O Hf O O Hf Hf O O Hf O O O Hf O O O O O O O O O Hf O O O Hf Hf O O Hf O Hf O O Hf O Hf O Hf O O O Hf O Hf Hf O O O O O Hf Hf O Hf Hf Hf Hf O O O O O O Hf O O O O Hf O O O Ga O Ga Ga O O O O O O O Ga Ga Nb Nb O O O O Ga O", "tags": "0111101110000010111110111110000101101110001000100110001101101110110101012112212111112221121122221122211112222121211112222211211211111122112222221111111111111111111111", "positions_angstrom": [[4.499, 5.243, 8.119], [1.869, 2.468, 9.856], [6.704, 3.372, 13.445], [6.581, 2.03, 14.455], [5.328, 7.769, 11.965], [5.368, 9.921, 7.949], [7.664, 6.92, 12.431], [9.707, 0.442, 9.754], [2.083, 8.757, 17.207], [0.792, 3.009, 8.77], [7.914, 2.068, 6.495], [8.447, 5.785, 8.629], [2.76, 0.124, 5.755], [0.438, 2.083, 5.985], [8.686, 7.102, 9.484], [2.792, 8.955, 5.342], [3.472, 5.927, 12.556], [9.246, 9.018, 11.525], [3.827, 7.288, 11.674], [9.557, 6.607, 10.765], [9.449, 8.415, 8.903], [0.823, 3.657, 5.6], [6.535, 6.951, 11.264], [5.978, 1.131, 9.949], [6.581, 9.87, 14.861], [8.124, 1.667, 11.344], [1.793, 2.006, 11.431], [3.788, 9.513, 8.143], [1.086, 4.467, 8.051], [6.609, 2.054, 5.49], [2.963, 7.455, 6.172], [3.727, 6.905, 10.098], [4.731, 3.863, 5.865], [6.044, 2.932, 12.019], [4.486, 5.514, 9.703], [4.02, 1.155, 5.336], [2.714, 4.615, 11.765], [1.06, 9.206, 10.233], [7.231, 7.669, 9.982], [8.201, 5.135, 7.172], [9.337, 1.757, 5.742], [6.716, 5.608, 6.603], [0.21, 1.885, 11.792], [8.079, 3.522, 7.199], [2.84, 0.066, 7.374], [6.01, 0.874, 8.365], [5.891, 5.596, 10.559], [5.057, 2.26, 6.023], [9.622, 5.495, 6.401], [9.55, 1.796, 10.641], [6.517, 1.495, 11.42], [3.342, 8.028, 7.65], [1.396, 0.926, 5.295], [5.08, 5.308, 6.59], [2.452, 9.631, 10.894], [9.173, 7.472, 12.101], [7.493, 1.018, 7.686], [2.452, 0.552, 11.645], [2.615, 3.085, 12.335], [1.676, 6.366, 6.189], [3.532, 4.409, 10.388], [5.811, 0.584, 14.132], [9.862, 3.008, 9.588], [4.261, 6.503, 5.792], [3.561, 9.663, 9.735], [1.961, 8.136, 14.738], [0.707, 5.04, 6.539], [9.971, 9.406, 10.104], [0.707, 1.94, 7.567], [1.243, 5.229, 11.953], [5.08, 1.998, 7.636], [5.973, 0.408, 12.504], [8.588, 5.033, 22.057], [4.997, 10.362, 19.866], [9.713, 8.388, 16.156], [3.336, 2.446, 23.163], [6.836, 2.447, 23.165], [6.782, 0.622, 17.358], [5.086, 6.395, 23.538], [0.069, 7.39, 19.67], [2.093, 7.798, 19.651], [2.984, 6.356, 17.54], [4.386, 9.172, 16.97], [3.29, 9.319, 18.817], [-0.168, 9.169, 21.781], [8.589, 3.59, 23.587], [3.336, 9.168, 21.778], [4.621, 7.771, 19.317], [-0.307, 6.179, 18.14], [3.34, 6.447, 21.579], [8.165, 5.728, 15.737], [2.21, 2.641, 15.729], [6.831, 9.167, 21.78], [8.581, 10.281, 22.064], [6.834, 6.448, 21.579], [8.582, 1.147, 23.537], [-0.335, 1.105, 17.668], [8.669, 7.11, 17.125], [5.084, 10.285, 22.067], [6.841, 3.918, 21.771], [1.585, 3.588, 23.581], [2.568, 4.416, 16.61], [9.219, 2.585, 15.674], [-0.033, 4.101, 19.134], [8.584, 4.673, 19.914], [-0.163, 6.449, 21.578], [5.089, 5.035, 22.056], [5.085, 1.15, 23.544], [-0.167, 7.692, 23.167], [8.072, 2.4, 18.791], [3.335, 7.693, 23.167], [1.034, 2.406, 19.609], [8.58, 8.836, 23.592], [5.409, 2.518, 19.456], [1.25, 6.235, 13.709], [1.349, 5.326, 19.989], [6.563, 7.201, 19.464], [-0.165, 2.445, 23.161], [1.584, 6.393, 23.534], [3.339, 3.917, 21.769], [1.585, 1.146, 23.534], [-0.168, 1.198, 21.578], [8.239, 3.828, 13.354], [6.705, 0.916, 19.391], [6.831, 7.692, 23.168], [1.228, 0.401, 15.595], [6.792, 4.008, 18.954], [1.584, 10.28, 22.062], [6.001, 5.267, 15.886], [3.322, 6.053, 19.456], [0.326, 4.893, 14.749], [3.072, 3.957, 18.718], [1.857, 10.542, 19.933], [6.906, 3.64, 16.959], [3.342, 1.198, 21.58], [1.584, 8.836, 23.59], [3.168, 2.112, 19.453], [8.526, 7.574, 19.604], [6.832, 1.198, 21.581], [-0.163, 3.918, 21.767], [5.082, 8.839, 23.596], [1.588, 5.032, 22.056], [8.585, 6.395, 23.536], [5.087, 3.592, 23.582], [5.264, 5.306, 19.947], [7.799, 2.065, 16.737], [6.845, 5.878, 18.028], [0.793, 9.16, 15.882], [3.028, 0.984, 15.913], [2.693, 5.842, 15.173], [2.789, 8.468, 12.001], [10.152, 7.315, 13.334], [5.867, 4.58, 14.085], [4.289, 0.656, 14.689], [8.557, 10.59, 19.993], [4.476, 4.235, 16.523], [6.162, 9.472, 16.558], [9.122, 4.351, 14.828], [-0.095, 0.507, 19.347], [3.295, 7.577, 16.06], [5.08, 7.069, 15.68], [0.548, 3.764, 17.322], [-0.03, 9.236, 18.859], [7.076, 8.347, 17.674], [0.438, 2.106, 16.23], [3.218, 0.965, 17.844]]}, "run_times": ["melt and quench of 2 cells with the learned potential PET-MAD, 64 runs (166 atoms): 2,062 to 4,913 s each on 4 vCPUs (AMD EPYC, Intel Xeon).", "r²SCAN relaxation, 128 runs (166 atoms): 105 to 1,262 s each on 16 vCPUs (AMD EPYC, Intel Xeon).", "HSE06 single point, 4 runs (166 atoms): 441 to 734 s each on 16 vCPUs (AMD EPYC)."]}